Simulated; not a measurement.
{"molecule": "Ga(OSiH3)", "what": "The cross section and rate for the ionisation of (siloxo)gallium by electrons, with its polarisability, in the gas", "formula": "H3GaOSi", "ligands": {"OSiH3": "siloxo"}, "about": "Each species is calculated as one molecule in vacuum, in its lowest form found. Molecules are chosen to fill series, and some have never been made.", "series": ["The ions of M(OSiH3), in the gas", "The ions of GaX, in the gas", "The ions of GaMeₙ(OSiH3), in the gas"], "method": {"structure": "The lowest form found of the neutral, a singlet, from starts that the learned potential OrbMol-v2 proposed. It was relaxed in ωB97X-D3(BJ), in PySCF.", "cross_section": "The binary-encounter-Bethe (BEB) model of Kim and Rudd (Phys. Rev. A 50, 3954), a formula with no fitted constant, on the binding and kinetic energies of Hartree–Fock orbitals from PySCF 2.15.1. Those are in def2-TZVP. The level with the largest share (98%) of the orbital that ωB97X-D3(BJ)'s ion lacks is moved to ωB97M-V's vertical ionisation energy, as is any that lies above that, and the others keep Hartree–Fock's energies, which are often too deep. The rates depend strongly on those levels, so they're rougher than the peak. It's the total over all the ions that a collision gives, but leaves out excitation followed by autoionisation. Orbitals of like energies are listed together. Atoms beyond Ne have that basis uncontracted, and SBKJC core potentials, after Huo and Kim (Chem. Phys. Lett. 319, 576). Ionisation from those cores is left out.", "on_G₀W₀'s_levels": "The same sum, on ωB97X-D3(BJ)'s orbitals in that basis, with their binding energies from PySCF's G₀W₀ (density-fitted, by analytic continuation), and with no level moved. Each estimates a band of the photoelectron spectrum, without spin–orbit coupling, though beyond about 20 eV a real band often breaks up into satellites. Levels that DFT puts deeper than 40 eV only keep DFT's energies, and are marked so. A level's make-up is Löwdin's, in the free atoms' orbitals.", "dipole_and_polarisability": "ωB97M-V without its VV10 term, in PySCF, with all electrons in x2c-TZVPPall and diffuse functions. The polarisability is the electronic part alone, from the dipole in small static fields."}, "checks_against_measurements": ["On 13 measured peak cross sections of main-group molecules (etchants, CO2 and halides of Si, Ga, Ge and Sn), BEB on Hartree–Fock's levels is off by a mean of 1.54 Å² (20.6%), and it misses the limits that were set beforehand (20% in values, 50% in their differences, and 85% of those with the right sign). Its mean signed error is -9.8%, and its largest is 3.71 Å². Its differences between related molecules are 38% off, and 10 of the 11 that are clearly not zero have the right sign. On those 13, BEB on G₀W₀'s levels is off by 22.7%, and misses the limits too. On 7 more (alcohols, oxides of nitrogen and C2H2), which are too few to judge, the two are off by 12.5% and 20.6%, or 16.1% and 19.5% with a rough value for SiMe4.", "The rates, and the cross sections away from the peak, aren't checked.", "On 240 measured photoelectron bands up to 20 eV, of 50 small closed-shell molecules with no metal (matched in order), G₀W₀ is off by a mean of 0.24 eV (1.6%) and at most 1.0 eV, which passes the limit of 3% that was set beforehand. On 58 measured first bands of closed shells, many with heavy atoms, G₀W₀ is off by a mean of 0.15 eV (1.3%) and at most 0.5 eV, which passes the limit of 3% that was set beforehand. Radicals' aren't checked.", "On 16 measured polarisabilities (of hydrides, halides, three metallocenes and OsO4), ωB97M-V is off by a mean of 0.31 Å³ (3.6%), which passes the limit of 6% that was set beforehand, as do its trends. It had no case like this one, so this counts as unchecked."], "vertical_ionisation_energy_eV": {"ωB97M-V": 10.17, "PBE0-D3(BJ)": 9.95, "r²SCAN-D4": 9.86, "B2GP-PLYP-D3(BJ)": 10.02, "CCSD(T)": 10.16}, "Hartree–Fock_orbitals_[binding_eV,kinetic_eV,electrons]": [[9.7, 24.5, 2, "moved to the ionisation energy"], [11.9, 30.4, 4], [14.4, 40.5, 4], [16.1, 33.8, 2], [19.7, 32.3, 2], [31.7, 347.4, 10], [35.2, 93.9, 2], [123.0, 166.7, 6], [179.0, 88.6, 2], [558.5, 794.4, 2]], "BEB_cross_section_Å²": {"12 eV": 0.292, "15 eV": 1.31, "20 eV": 3.23, "30 eV": 5.83, "50 eV": 7.85, "70 eV": 8.28, "100 eV": 8.06, "200 eV": 6.52, "500 eV": 4.0, "1000 eV": 2.51}, "its_peak": {"eV": 74, "Å²": 8.29}, "BEB_rate_coefficient_for_Maxwellian_electrons_m³_per_s": {"kT = 2 eV": {"value": 2e-16, "with_the_methods'_highest_and_lowest_ionisation_energies": [2e-16, 2.3e-16]}, "kT = 3 eV": {"value": 1.7e-15, "with_the_methods'_highest_and_lowest_ionisation_energies": [1.7e-15, 1.9e-15]}, "kT = 5 eV": {"value": 1.1e-14, "with_the_methods'_highest_and_lowest_ionisation_energies": [1.1e-14, 1.2e-14]}, "kT = 10 eV": {"value": 5.9e-14, "with_the_methods'_highest_and_lowest_ionisation_energies": [5.9e-14, 6.1e-14]}}, "on_G₀W₀'s_levels": {"G₀W₀_levels_[binding_eV,kinetic_eV,electrons,make-up]": [[10.0, 31.5, 2, "65% Ga 4s"], [11.1, 37.3, 4, "43% O 2p, 41% H 1s"], [13.2, 35.0, 4, "47% O 2p, 27% Si 3p"], [15.0, 35.8, 2, "37% O 2p, 25% H 1s"], [18.0, 32.8, 2, "32% O 2p, 31% Si 3s"], [26.4, 350.7, 10, "99% Ga 3d"], [29.6, 81.8, 2, "74% O 2s"], [105.1, 165.6, 6, "100% Ga 3p", "DFT's"], [155.9, 87.9, 2, "100% Ga 3s", "DFT's"], [522.2, 793.8, 2, "100% O 1s", "DFT's"]], "BEB_cross_section_Å²": {"10 eV": 0.00178, "12 eV": 0.445, "15 eV": 1.64, "20 eV": 3.77, "30 eV": 6.54, "50 eV": 8.74, "70 eV": 9.19, "100 eV": 8.94, "200 eV": 7.25, "500 eV": 4.47, "1000 eV": 2.81}, "its_peak": {"eV": 73, "Å²": 9.19}, "BEB_rate_coefficient_for_Maxwellian_electrons_m³_per_s": {"kT = 2 eV": 2.5e-16, "kT = 3 eV": 2.1e-15, "kT = 5 eV": 1.3e-14, "kT = 10 eV": 6.7e-14}, "agreement": "Its first level, at 9.99 eV, is 2% below ωB97M-V's vertical ionisation energy. Its peak is 11% above that on Hartree–Fock's levels, and its rate at kT = 3 eV is 22% above theirs."}, "in_ωB97M-V": {"dipole_moment_D": 1.73, "mean_polarisability_Å³": 9.45}, "atoms_in_ωB97X-D3(BJ)_Å": "Ga 0.000 0.000 0.000; Si 0.895 -1.348 -3.021; O 0.478 -0.708 -1.587; H 0.715 -0.354 -4.112; H 2.320 -1.774 -3.011; H 0.056 -2.536 -3.331", "run_times": ["ωB97X-D3(BJ) relaxations of a neutral species, with its vibrations, and its single points in four functionals and with spin–orbit coupling, and its ions at that structure, its Hartree–Fock orbitals and its dipole in small fields, in PySCF (6 atoms): 313 s on 4 vCPUs (AMD EPYC).", "ωB97X-D3(BJ) single points of a neutral and its cation, with the neutral's Hartree–Fock orbitals and G0W0 levels, in PySCF (6 atoms): 41 s on 4 vCPUs (AMD EPYC)."]}